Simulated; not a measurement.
{"formula": "Nd3NiGaS7", "space_group": "P6_3", "property": "surface energy and band edges", "of": {"face": "(0 0 0 1)", "terminations": ["S (out of 4 S), with Ni at 0.23 Å, 3 Nd at 1.34 Å, 3 S at 1.86 Å, 4 S at 3.07 Å and Ni at 3.34 Å beneath it as cut", "Ga, with 3 S (out of 4 S) at 0.91 Å and 3 S at 2.11 Å beneath it as cut"]}, "method": {"name": "r²SCAN on a slab", "program": "our DFT code"}, "notes": ["The cut isn't flat, but goes round some atoms.", "The cut breaks 7.1 Nd–S (2.89 to 3.09 Å), 3.5 Ni–S (2.45 Å) and 2.4 Ga–S (2.24 Å) bonds per nm², for the two new faces together.", "The slab's two sides differ, so its energy and stress are their means, and any pair of numbers is in the order of the terminations.", "The slab is bare and stoichiometric. A learned potential (PET-OMat) chose its cut and starting positions, from which r²SCAN relaxed it, with its middle held.", "The remaining notes are on the crystal's structure and ground state.", "Nd is calculated as trivalent, with its 4f electrons held in the core, so their moment and levels are left out. Its PAW file is pslibrary's, regenerated with an added f projector that was set by agreement with VASP.", "r²SCAN can choose the wrong magnetic order, or give one to a crystal that really has none."], "caution": "Some of these results are doubtful; see the notes after them.", "values": {"mean_surface_energy_J_per_m2": null, "ionisation_energy_eV": null, "electron_affinity_eV": null}, "structure": {"cell": {"a": 9.881, "c": 6.208}, "sites": [["Nd", "6c", 0.1554, 0.3757, 0], ["Ni", "2a", 0, 0, 0.3222], ["Ga", "2b", "1/3", "2/3", 0.4235], ["S", "2b", "1/3", "2/3", 0.7846], ["S", "6c", 0.0915, 0.5686, 0.2765], ["S", "6c", 0.0962, 0.2265, 0.5836]], "relaxed_in": "r²SCAN", "starting_structure": "a calculated one from the Materials Project", "slab": {"atoms": 72, "thickness_A": 18.6, "surface_cell": {"a": 9.88, "b": 9.88, "gamma": 120.0}}}, "ground_state": {"method": "r²SCAN", "program": "our DFT code", "energy_above_hull_meV_per_atom": 0, "magnetic_order_without_4f_moments": "antiferromagnetic"}, "notes_on_the_results": {"notes": ["Those differ slightly, which adds to the error of any difference between the runs, and can by itself fail a check.", "The slab, or the cell that it's set against, may not have kept the crystal's state of spins and orbitals, since the slab has under a quarter of that cell's gap. So its figures are unreliable, and none is given as a value.", "The remaining notes are on the crystal's structure and ground state.", "Without a U, the gap in r²SCAN of a compound with moments on an open d shell can be several times too narrow."], "on_the_method": {"known_error": "None applies, since it gives no value."}}, "run_times": {"this_property": ["The learned potential PET-OMat, first guess at the structure, which DFT may not use (24 atoms): 11 s on 4 vCPUs (AMD EPYC).", "The learned potential PET-OMat, screening and relaxations of candidate slabs, 5 runs: from 62 s (at most 96 atoms, 1 face) to 4.8 min (at most 96 atoms, 12 faces) on 16 vCPUs, summing to 11 min.", "Our DFT code, r²SCAN relaxation in a fixed cell, 5 runs (spin-polarised, cell with vacuum): from 67 s (48 atoms, 6 k-points, 7 steps) to 4.7 min (72 atoms, 12 k-points, 6 steps) on 16 vCPUs (AMD EPYC), summing to 13 min.", "Our DFT code, r²SCAN single point, 25 runs (spin-polarised): from 20 s (24 atoms, 36 k-points) to 25 min (96 atoms, 30 k-points, cell with vacuum) on 16 vCPUs (AMD EPYC), summing to 94 min.", "Our DFT code, r²SCAN single point (120 atoms, 25 k-points, spin-polarised, cell with vacuum): 20 min on 32 vCPUs (AMD EPYC).", "Our DFT code, r²SCAN single point with band energies, 4 runs (spin-polarised): from 23 s (24 atoms, 36 k-points, bands at 1 k-point) to 6.2 min (72 atoms, 12 k-points, bands at 17 k-points, cell with vacuum) on 16 vCPUs (AMD EPYC), summing to 17 min.", "Our DFT code, HSE06 single point with band energies (24 atoms, 36 k-points, bands at 2 k-points, spin-polarised): 9.3 min on 32 vCPUs (AMD EPYC).", "Our DFT code, HSE06 single point, unfinished, 2 runs (48 atoms, spin-polarised, cell with vacuum): 6.0 h (6 k-points) and 6.0 h (4 k-points) on 16 vCPUs (AMD EPYC).", "Our DFT code, HSE06 single point, unfinished (48 atoms, 9 k-points, spin-polarised, cell with vacuum): 5.0 h on 32 vCPUs (AMD EPYC).", "Our DFT code, r²SCAN single point, 2 runs (72 atoms, spin-polarised, cell with vacuum): 7.9 min (9 k-points) and 21 min (36 k-points) on 16 vCPUs (AMD EPYC).", "Our DFT code, r²SCAN relaxation in a fixed cell, 2 runs (spin-polarised, cell with vacuum, 6 steps): 5.9 min (48 atoms, 4 k-points) and 22 min (72 atoms, 9 k-points) on 16 vCPUs (AMD EPYC).", "Together these used 419 vCPU-hours.", "These runs were for 8 cuts of its faces together."]}}